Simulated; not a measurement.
{"formula": "CaTa2O(P4O13)(P2O7)", "space_group": "C2/m", "property": "point defect", "of": {"defect": "Ta on Ca's site"}, "method": {"name": "HSE06 supercell at one k-point, with the atoms held where r²SCAN left them after a search in PBEsol, and corrected for its size", "program": "VASP 6.6.1, with our DFT code for the band gap and the permittivities, and pydefect 0.10.1 for the correction"}, "notes": ["Charges from +3 to +1 were calculated, in a supercell of 120 atoms whose images lie 10.6 Å apart. There, at one mean-value k-point, away from Γ, VASP relaxed eleven defect structures with PBEsol, and then, with r²SCAN, the best at each charge that the defect held. A relaxation stops, often at its first step in the second functional, once it is predicted to gain under 4 meV more in the first or 8 meV in the second, and that gain is counted. One that runs out of steps may have up to 50 meV left. The size correction (after Kumagai and Oba) uses a static permittivity of 6.7 to 7.9 by axis.", "The remaining notes are on the crystal's structure and ground state.", "In a wide-gap oxide of Ti, V, Nb, Ta, Mo or W, the gap in r²SCAN is typically 0 to 15% below the measured edge of absorption, by our tests."], "caution": "Some of these results are doubtful; see the notes after them.", "structure": {"cell": {"a": 13.312, "b": 10.642, "c": 12.413, "beta": 96.08}, "sites": [["Ca", "4i", 0.2248, 0, 0.6334], ["Ta", "4g", 0, 0.2444, 0], ["Ta", "4i", 0.2867, 0, 0.3209], ["P", "4i", 0.1403, 0, 0.9088], ["P", "4i", 0.3434, 0, 0.043], ["P", "8j", 0.0597, 0.2644, 0.6027], ["P", "8j", 0.1108, 0.2399, 0.267], ["O", "4h", 0, 0.3321, 0.5], ["O", "4i", 0.1265, 0, 0.7896], ["O", "4i", 0.2595, 0, 0.9428], ["O", "4i", 0.2779, 0, 0.4601], ["O", "4i", 0.2974, 0, 0.1463], ["O", "8j", 0.0245, 0.1956, 0.3385], ["O", "8j", 0.0573, 0.2386, 0.1497], ["O", "8j", 0.0943, 0.3815, 0.9722], ["O", "8j", 0.0988, 0.1161, 0.9647], ["O", "8j", 0.1014, 0.3701, 0.6764], ["O", "8j", 0.1306, 0.1702, 0.5689], ["O", "8j", 0.1518, 0.364, 0.2991], ["O", "8j", 0.185, 0.1312, 0.2774]], "relaxed_in": "r²SCAN", "starting_structure": "a guess, made by putting other elements into another crystal's structure, and relaxing or resizing it with learned potentials"}, "values": {"stable_charges": null, "transition_levels": null}, "ground_state": {"method": "r²SCAN", "program": "our DFT code", "energy_above_hull_meV_per_atom": 0, "magnetic_order": "none"}, "notes_on_the_results": {"notes": ["VASP then ran HSE06 on three of the defect's structures and on the perfect cell, with the atoms held. Those are the states that were stable in r²SCAN or might become so, with any other spin that lay lowest in PBEsol but that neither of the two could hold, and the hybrid hasn't tested any other charge. The valence-band top is the perfect cell's highest level, moved by r²SCAN's step from its k-point to the true top, and the gap of 4.8 eV is HSE06's by our DFT code. These values leave out spin–orbit coupling, which narrows the ground state's gap by 0.04 eV.", "Its levels in HSE06 aren't settled, since not every run finished soundly.", "Counting from the valence-band top, the study from r²SCAN's energies, in the same gap, has (+3/+2) at 3.32 eV; (+2/+1) not settled; (+1/0) not settled. Not all of that study's levels are settled.", "These further numbers aren't settled. By HSE06's own states, at +3 and +2, (+3/+2) lies 1.60 eV below the conduction-band bottom."], "on_the_method": {"known_error": "This sort of defect wasn't checked systematically, but donors' levels deeper than 0.1 eV were 0.3 eV from measured ones on average, and anion vacancies' 0.5 eV."}}, "run_times": {"this_property": ["Our DFT code, r²SCAN single point (60 atoms, 16 k-points): 8 s on 16 vCPUs (AMD EPYC).", "Our DFT code, HSE06 single point with band energies (60 atoms, 9 k-points, bands at 1 k-point): 4.2 min on 32 vCPUs (Intel Xeon).", "Our DFT code, r²SCAN single point with band energies (60 atoms, 30 k-points, bands at 4 k-points): 17 s on 16 vCPUs (AMD EPYC).", "Our DFT code, r²SCAN DFPT Γ-point phonons, permittivity and Born charges with their ground state (60 atoms, 16 k-points, further k-points of its own for the field's response): 7.6 min on 16 vCPUs (Intel Xeon).", "pydefect, finite-size charge corrections, 16 runs: 2 to 3 s each on 4 vCPUs, summing to 34 s.", "Its runs, timed or not, include those on the perfect crystal, and the semilocal search for the defect's structures."]}}